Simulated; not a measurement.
{"formula": "Mg3CdTe4", "space_group": "P-43m", "property": "barrier to an ion's migration", "of": {"ion": "Mg", "charge": 2, "mechanism": "interstitial", "path": "the easiest"}, "method": {"name": "HSE06 in a supercell, on paths from nudged elastic bands in the learned potential PET-MAD", "program": "The DFT code, with UPET 0.3.1 and ASE 3.30 for the paths", "known_error": "In our tests on 21 barriers of charged defects in insulators, nearly all of them vacancies, HSE06 missed the measured one by 0.16 eV on average and was too low in 17, where r²SCAN missed by 0.13 eV."}, "notes": ["The barrier is the least energy, above the lowest form of one isolated interstitial, at which the hops that were found join into an endless path. The energy to make the interstitial, its binding to other defects, and zero-point motion are left out.", "The potential's own values, the hops' lengths, the neighbours at the saddle and the size corrections come from structures that the learned potential PET-MAD relaxed and DFT didn't. The potential was trained on r²SCAN, and has no notion of charge.", "Each energy has its own size correction, for the strain between the defect and its periodic copies, which the potential finds in a cell of 256 atoms.", "HSE06 samples the supercell's whole zone with one special k-point.", "The search follows a limited number of forms and hops, and can miss a lower path.", "Fixed settings of the search for hops, unless a run says otherwise: BFGS relaxes the defect's forms to 0.015 eV/Å or for 150 steps, whichever comes first. A band starts with 5 to 9 images between its ends, and has springs of 1 eV/Å² and the improved tangent. FIRE moves it to 0.3 eV/Å or for 25 steps, and then, with its top image climbing and looser limits for the others, to 0.04 eV/Å or for 80 steps. A band that passes a resting place is split there. A top image that hasn't settled is then moved on its own, by BFGS. A hop is given up if its ends relax to other places, if over 0.12 eV/Å is left on its top image, or if an atom jumps over 2.2 Å between images. In a larger cell BFGS relaxes each form and saddle to 0.01 eV/Å or for 110 steps, with a saddle kept from moving along its band. Any band still running 120 minutes into the search is stopped, and so is any relaxation at 180 minutes.", "Fixed settings of DFT's correction of a hop: it takes up to 10 quasi-Newton steps, which start from the potential's force constants and move no atom over 0.2 Å. They end once the next is predicted to change the energy by under 0.02 eV, or 0.06 after the last that is allowed, and that change is added. A saddle whose first forces reach 0.15 eV/Å (rms) is also tested by a step off it, if any step is left. HSE06 takes its own such steps after the semilocal functional's, from that one's geometry and force constants wherever it has settled the cell.", "The values leave out spin–orbit coupling.", "The remaining notes are on the crystal's structure and ground state.", "The gap in r²SCAN+rVV10 is typically 20 to 30% too narrow, by our tests.", "With spin–orbit coupling a gap in r²SCAN+rVV10 is usually too narrow, so it needn't be nearer the real one than the gap without."], "values": {"barrier_eV": 0.76, "path_crosses_the_crystal": "in all three directions", "hops_calculated_in_DFT": [{"between": "form B and form C", "length_Å": 2.77, "direction": "along ⟨111⟩", "saddle_above_the_lowest_form_eV": 0.76}, {"between": "form C and form C", "atoms_move_by_Å": [2.8, 2.8], "saddle_above_the_lowest_form_eV": 0.89}], "energy_above_the_lowest_form_eV": {"form A": 0.0, "form B": 0.05}, "neighbours_of_the_moving_ion": {"at_the_limiting_saddle": "3 Te at 2.72 Å and 1 Cd at 2.97 Å", "nearest_other_atom_there": "Mg at 3.07 Å", "nearest_Te_there_had_they_not_moved": "2.66 to 2.75 Å"}, "size_correction_in_the_barrier_eV": 0.0, "by_the_learned_potential_alone": {"barrier_eV": 0.86, "energies_along_the_limiting_hop_without_size_correction_eV": [0.11, 0.29, 0.67, 0.86, 0.78, 0.59, 0.45], "limiting_hop_bows_by_Å": 0.0}}, "structure": {"cell": {"a": 6.458}, "sites": [["Mg", "3c", 0, 0.5, 0.5], ["Cd", "1a", 0, 0, 0], ["Te", "4e", 0.253, 0.253, 0.253]], "relaxed_in": "r²SCAN+rVV10", "starting_structure": "an ordered model of a disordered alloy, made by putting other elements into a structure from the Materials Project or the Crystallography Open Database and relaxing it with the learned potential PET-OMat"}, "ground_state": {"method": "r²SCAN+rVV10", "program": "dft", "energy_above_hull_meV_per_atom": 2, "magnetic_order": "none"}, "notes_on_the_results": {"notes": ["The supercell has 64 atoms and repeats every 12.9 Å, with the crystal's lattice held. The interstitial is made by adding Mg²⁺, against a uniform background charge, so no polaron goes with it. The lattice is r²SCAN+rVV10's, and HSE06's own could give another barrier. Nothing is added to HSE06 for the dispersion forces that the ground state's method has. The potential has no notion of charge, so its own energies may be those of another charge.", "As the potential relaxes it, without DFT, the interstitial can rest in several forms. Form A is at (0.50, 0.50, 0.50), with 4 Te at 2.78 Å and 6 Mg at 3.37 Å. Form B, which is 0.11 eV higher, is at (0.00, 0.00, 0.50), with 4 Te at 2.77 Å and 2 Cd at 3.42 Å. Form C, which is 0.45 eV higher, is at (0.25, 0.25, 0.75), with 1 Cd at 3.06 Å and 6 Te at 3.10 Å.", "For the lowest interstitial, the limiting saddle, the other form and the other saddle, DFT's energy is that of a structure which the potential relaxed and DFT didn't, since DFT's forces on it were already small.", "For comparison, r²SCAN+rVV10 by the DFT code puts the limiting saddle 0.75 eV above the same form of the interstitial, with the same correction for the cell's size, where HSE06 has 0.76. The semilocal functional's forces were already small for the interstitial and the saddle, which it left as the potential had relaxed them.", "On the interstitial and the saddle as the potential had relaxed them, HSE06 found forces of 0.03 and 0.04 eV/Å (rms), so small that the gain from relaxing was only estimated.", "In the supercell the potential has 0.86 eV for the saddle that limits its own easiest path, and on the same structures, with no atom moved, a second potential, PET-OMat, has 0.72 eV."]}, "run_times": {"this_property": ["HSE06 single point (8 atoms, 3×3×3 k-mesh): 11 s on 16 vCPUs (AMD EPYC).", "HSE06 single point, 4 runs (65 atoms, 1 k-point, charged cell): 60 to 77 s each on 32 vCPUs (AMD EPYC), summing to 4.5 min.", "The learned potential PET-MAD, relaxations and nudged elastic bands for an interstitial's hops (65 atoms, at least 4 paths, minima and saddles relaxed again with 257 atoms): 2.2 min on 16 vCPUs (AMD EPYC).", "The learned potential PET-MAD, finite-difference Hessian to precondition DFT's steps, 4 runs (65 atoms): 57 to 62 s each on 4 vCPUs (AMD EPYC), summing to 4.0 min.", "r²SCAN+rVV10 single point, 4 runs (65 atoms, 1 k-point, charged cell): 14 to 19 s each on 16 vCPUs (AMD EPYC), summing to 70 s.", "Together these used 3.6 vCPU-hours."]}}